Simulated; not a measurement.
{"formula": "Zr3Fe8Sn", "space_group": "R3m", "property": "band gap", "method": {"name": "HSE06, without phonons or spin–orbit coupling", "program": "dft", "known_error": "In our tests HSE06 closed several narrow gaps, of up to 0.3 eV, and an optical one of 0.75 eV. A zero can also be false where the real crystal has a lower symmetry."}, "notes": ["The remaining notes are on the crystal's structure and ground state.", "r²SCAN puts the magnetic metals Cr, Fe and Co too low in energy beside many of their compounds, so one that has been made can seem unstable, most of all where that element is among its competing phases.", "r²SCAN can give a metal moments that are too large, or that the real one lacks, and can choose the wrong order."], "structure": {"cell": {"a": 5.005, "c": 24.569}, "sites": [["Zr", "3a", 0, 0, 0], ["Zr", "3a", 0, 0, 0.1263], ["Zr", "3a", 0, 0, 0.503], ["Fe", "3a", 0, 0, 0.3137], ["Fe", "3a", 0, 0, 0.8135], ["Fe", "9b", 0.1663, 0.8337, 0.3974], ["Fe", "9b", 0.1675, 0.8325, 0.8963], ["Sn", "3a", 0, 0, 0.6269]], "relaxed_in": "r²SCAN", "starting_structure": "a calculated one from the Alexandria database"}, "values": {"band_gap_eV": 0.0}, "ground_state": {"method": "r²SCAN", "program": "dft", "energy_above_hull_meV_per_atom": 36, "band_gap_eV": 0.0, "band_gap_with_spin_orbit_eV": 0.0, "magnetic_order": "ferrimagnetic"}, "notes_on_the_results": {"notes": ["Neither spin has a gap at the Fermi level in HSE06."]}, "run_times": {"this_property": ["HSE06 single point with band energies (12 atoms, 108 k-points, bands at 8 k-points, spin-polarised): 2.7 min on 16 vCPUs (AMD EPYC).", "HSE06 single point (12 atoms, 108 k-points, spin-polarised): 81 s on 16 vCPUs (AMD EPYC).", "Together these used 65 vCPU-minutes."]}}